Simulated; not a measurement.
{"formula": "BaAg6Cl12", "space_group": "R-3", "property": "Bader charges", "method": {"name": "r²SCAN+rVV10, with Bader's analysis of the density", "program": "our DFT code", "known_error": "In our tests on over 100 crystals, our DFT code's and VASP's mean charges of an element differed by 0.01 e in the median, and by about 0.3 e at most, in perchlorates, where our DFT code's match a calculation with all the electrons."}, "notes": ["A Bader charge is not an oxidation state: in a salt it's usually smaller, and in an alloy it also counts how the atoms share the space.", "Our own script averages the atoms' charges, and gives any maximum of the density on a bond between two like atoms of a non-metal or metalloid to those atoms.", "Electrons between the atoms, as in an electride, count as an atom's unless the density has a maximum there."], "caution": "The crystal's structure or ground state is in some doubt; see the notes after the results.", "structure": {"cell": {"a": 14.157, "c": 7.771}, "sites": [["Ag", "18f", 0.0199, 0.5079, 0.2482], ["Ba", "3a", 0, 0, 0], ["Cl", "18f", 0.0199, 0.7912, 0.8898], ["Cl", "18f", 0.0313, 0.8364, 0.3483]], "relaxed_in": "r²SCAN+rVV10", "starting_structure": "a calculated one from the Alexandria database"}, "values": {"mean_charges_e": {"Ag": 0.77, "Ba": 1.67, "Cl": -0.53}, "mean_basin_volumes_Å3": {"Ag": 17.7, "Ba": 28.1, "Cl": 26.1}}, "ground_state": {"method": "r²SCAN+rVV10", "program": "our DFT code", "energy_above_hull_meV_per_atom": 27, "magnetic_order": "none"}, "notes_on_the_results": {"notes": ["The remaining notes are on the crystal's structure and ground state.", "By the formula's charges, there are holes on its Ag or its anions, which r²SCAN+rVV10 may spread too far. So the real crystal may have moments or a gap, as most other salts with such holes do in our calculations."]}, "run_times": {"this_property": ["Our DFT code, r²SCAN+rVV10 single point with Bader charges (19 atoms, 224 k-points): 55 s on 16 vCPUs (Intel Xeon)."]}}